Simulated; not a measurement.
{"formula": "Sr3Ag3Ga8", "space_group": "Immm", "property": "optical response and colour of a metal", "method": {"name": "r²SCAN", "program": "dft", "known_error": "In our tests on 21 metals, its reflectance near 633 nm missed the measured one by 4 percentage points in the median, but by 19 to 28 in copper, TiN and AuAl₂, and in an earlier test by 38 in VN."}, "notes": ["The spectrum is that of independent particles, without local fields or spin–orbit coupling. The free electrons' damping isn't calculated, but taken as 0.1 eV. The transitions between bands are smeared by 0.1 eV, and their lifetimes, which would smooth peaks and dips, are left out.", "A reflectance is a flat surface's at normal incidence, and the colour is that of its mirror reflection in daylight. They and ε are means over polarisations. The film is free-standing and has that mean ε, and the sunlight is AM1.5G. The sphere is far smaller than the wavelength, and a value for a range is a mean over photon energy. The dip is the lowest clear local minimum from 390 to 750 nm, and its place is only rough.", "r²SCAN puts the filled d bands of Ag too high, so any transitions from them begin too low, in a true metal by some tenths of an eV.", "The lowest plasmon is taken as the first energy at which ε₁ rises through zero with an ε₂ under 2, or under 5 if that zero is sharp. The strongest peak of energy loss can lie far higher. Over 8 eV ε₁ often grazes zero, so the plasmon can be many eV wide, and another zero could have counted. Its energy hasn't been tested against measurement."], "structure": {"cell": {"a": 4.42, "b": 10.003, "c": 13.23}, "sites": [["Sr", "2a", 0, 0, 0], ["Sr", "4i", 0, 0, 0.3061], ["Ag", "2d", 0.5, 0, 0.5], ["Ag", "4h", 0, 0.2066, 0.5], ["Ga", "8l", 0, 0.2753, 0.141], ["Ga", "8l", 0, 0.3666, 0.3355]], "relaxed_in": "r²SCAN", "starting_structure": "a calculated one from the Alexandria database"}, "values": {"unscreened_plasma_energy_of_free_electrons_eV": 3.9, "least_unscreened_plasma_energy_over_polarisations_eV": 3.55, "polarisation_of_plasmon_and_onset": "along a", "lowest_plasmon_eV": 12.07, "interband_onset_eV": null, "reflectance_percent": {"450 nm": 59, "550 nm": 57, "633 nm": 60, "650 nm": 60}, "permittivity_at_633_nm": {"ε1": -3.1, "ε2": 25}, "dip_in_reflectance": {"wavelength_nm": 560, "reflectance_percent": 57}, "interband_ε2": {"0.5 eV": 36, "0.75 eV": 27, "1 eV": 30, "1.25 eV": 26, "1.5 eV": 34, "2 eV": 24, "3 eV": 17, "5 eV": 4.4}, "plasmonic_quality_−ε1/ε2_at_633_nm": 0.12, "colour_CIELAB": {"L*": 81, "a*": 1, "b*": -1, "C*": 2}, "sunlight_absorbed_by_an_opaque_piece_percent": 40, "daylight_through_a_10_nm_film_percent": 19, "width_of_hyperbolic_range_eV": 0.0, "absorption_of_a_small_sphere_in_water_um2_per_um3": {"400 to 700 nm": 12, "700 to 1350 nm": 4.3}, "mean_interband_ε2_from_800_to_2500_nm": 29}, "ground_state": {"method": "r²SCAN", "program": "dft", "energy_above_hull_meV_per_atom": 29, "magnetic_order": "none"}, "notes_on_the_results": {"notes": ["The free electrons' plasma energy is 3.90 eV (4.4 along a, 3.6 along b and 3.7 along c). The plasmon is given for light polarised along a, where the crystal conducts best. That polarisation's ε₁ first rises through zero at 0.94 eV, but with an ε₂ of 24 that is too damped to count as a plasmon. The lowest zero that is sharp, or has little loss, is the plasmon at 12.07 eV.", "Up to 8 eV, the mean ε₂ of the transitions between bands has a local peak of 35 at 1.6 eV. For light polarised along a, the ε₂ of the transitions between bands is already over 1 at 0.3 eV, the lowest energy that is looked at, so no onset is given. A clear window, in which it stays under 1 just above the plasmon, is looked for only where the plasmon lies under 5 eV.", "At 633 nm, depending on the polarisation, it reflects 59% along a, 59% along b and 61% along c, a contrast of 3 points by the unrounded values.", "The absorption of a small sphere of it in water has no strong, clear peak between 0.5 and 5 eV, but rises to 122 μm² per μm³ by 5 eV. The sphere's plasmon needs ε₁ near −3.5 and a small ε₂.", "From 1.56 eV to 1.90 eV, ε₁ is negative for one polarisation and positive for another, and that is the widest of several such stretches. But to count as hyperbolic it has to be larger in size than ε₂ in both, and no such range is 0.05 eV wide. Within that stretch it comes nearest at 1.67 eV, where ε is 6.2 + 35i along a, 3.1 + 27i along b and −6.7 + 36i along c."]}, "run_times": {"this_property": ["r²SCAN single point with independent-particle optics (14 atoms, 288 k-points, 144-point k-mesh for the optics, 196 bands, k·p interpolation between the k-points): 68 s on 16 vCPUs (AMD EPYC)."]}}